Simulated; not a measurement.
{"formula": "ZnIn14Ga", "space_group": "Cmmm", "property": "Bader charges", "method": {"name": "r²SCAN, with Bader's analysis of the density", "program": "our DFT code", "known_error": "In our tests on over 100 crystals, our DFT code's and VASP's mean charges of an element differed by 0.01 e in the median, and by about 0.3 e at most, in perchlorates, where our DFT code's match a calculation with all the electrons."}, "notes": ["A Bader charge is not an oxidation state: in a salt it's usually smaller, and in an alloy it also counts how the atoms share the space.", "Our own script averages the atoms' charges, and gives any maximum of the density on a bond between two like atoms of a non-metal or metalloid to those atoms.", "Electrons between the atoms, as in an electride, count as an atom's unless the density has a maximum there."], "values": {"mean_charges_e": {"Zn": -0.09, "In": 0.02, "Ga": -0.15}, "mean_basin_volumes_Å3": {"Zn": 20.3, "In": 25.6, "Ga": 22.5}}, "structure": {"cell": {"a": 9.08, "b": 9.718, "c": 9.088}, "sites": [["Zn", "2a", 0, 0, 0], ["In", "2c", 0.5, 0, 0.5], ["In", "2d", 0, 0, 0.5], ["In", "4e", 0.25, 0.25, 0], ["In", "4f", 0.25, 0.25, 0.5], ["In", "8n", 0, 0.2546, 0.2424], ["In", "8o", 0.2421, 0, 0.2344], ["Ga", "2b", 0.5, 0, 0]], "relaxed_in": "r²SCAN", "starting_structure": "a calculated one from the Alexandria database"}, "ground_state": {"method": "r²SCAN", "program": "our DFT code", "energy_above_hull_meV_per_atom": 58, "magnetic_order": "none"}, "run_times": {"this_property": ["Our DFT code, r²SCAN single point with Bader charges (16 atoms, 512 k-points): 65 s on 16 vCPUs (Intel Xeon)."]}}